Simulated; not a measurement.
{"reaction": "SiMe3(OtBu) → SiMe3 + OtBu", "what": "Loss of OtBu from (tert-butoxy)trimethylsilane as a radical, in the gas", "ligands": {"Me": "methyl", "OtBu": "tert-butoxo"}, "about": "Each species is calculated as one uncharged molecule in vacuum, in its lowest form found, whatever its form in a real solid, liquid or vapour. Molecules are chosen to fill series, and some have never been made.", "series": ["Loss of OtBu from MMe3(OtBu) as a radical, in the gas", "Loss of X from SiMe3X as a radical, in the gas", "Loss of OtBu from Si(OtBu)Z3 as a radical, in the gas"], "method": {"program": "The DFT code, in Gaussian basis sets, with all electrons and scalar relativity (X2C).", "structures": "Shapes, conformers and spins were searched with the learned potential OrbMol-v2. The lowest few of each spin were then relaxed in PBE0-D3(BJ), which also gave the harmonic vibrations. That used x2c-TZVPPall on C and H, and the energies' basis on other atoms.", "energies": "Single points on those structures, each with a search for lower electronic states, in x2c-TZVPPall (quadruple zeta from K on) with added diffuse functions, and with no counterpoise correction. Open shells are unrestricted, and so is a singlet where that lowers it. Each species has the spin that is lowest in ωB97M-V, which is the main method. ωB97M(2) is a double hybrid.", "CCSD(T)": "On restricted Hartree–Fock orbitals, in x2c-TZVPPall, plus MP2's change on going to x2c-QZVPPall with added diffuse functions. Hf to Hg instead have cc-pwCVTZ-PP and cc-pwCVQZ-PP, with core potentials. The valence is correlated, with any shells just under it, and the rest is frozen. It isn't extrapolated to a complete basis.", "thermal_terms": "An ideal gas at 1 bar, of rigid rotors with PBE0-D3(BJ)'s unscaled harmonic vibrations. The entropy of modes under about 100 cm⁻¹ is damped by Grimme's formula. Only one conformer counts, so entropies and free energies of floppy molecules are rough. All the methods share these terms, and the spin–orbit shift.", "charges_and_bond_orders": "Intrinsic charges and spin populations come from the DFT code's own form of intrinsic atomic orbitals, and bond orders are Wiberg–Mayer indices in similar orbitals.", "spin_orbit_coupling": "Only degenerate radicals' first-order lowering is counted, from their PBE0 orbitals, or for a free atom from the DFT code's built-in PBE atom."}, "check_against_measurements": "This reaction counts as unchecked, as the check had too few cases like it. On 36 measured main-group bond enthalpies (nearly all to H, halogens or alkyls, and none of them to Ga or In), ωB97M-V is off by a mean of 10 kJ/mol (3.1%), and passes the marks that were set beforehand.", "check_of_the_search": "Of 139 random reactions that were searched again, with 2.5 times the effort and other random starts, 0 of 263 species and 2 of 32 saddles came out over 4 kJ/mol lower. The largest fall in a barrier was 41 kJ/mol (13%). The reaction enthalpies moved by a mean of 0.1 kJ/mol (0.04%). That leaves out 1 whose repeat hadn't ended.", "products_less_reactants": {"enthalpy_at_298_K_kJ_per_mol": {"ωB97M-V": 497.3, "PBE0-D3(BJ)": 463.0, "r²SCAN-D4": 458.4, "ωB97M(2)": 496.4, "CCSD(T)": 497.5}, "agreement": "The 5 values agree on its sign. They span 39 kJ/mol, or 8% of ωB97M-V's.", "its_parts_kJ_per_mol": {"ωB97M-V electronic energy": 509.9, "spin–orbit shift": -0.8, "PBE0-D3(BJ) zero-point energy": -14.4, "heating to 298 K": 2.6}, "PBE0-D3(BJ)_entropy_at_298_K_J_per_mol_K": 186, "ωB97M-V_Gibbs_energy_at_1_bar_kJ_per_mol": {"298 K": 442, "500 K": 403, "700 K": 364}, "D3(BJ)_dispersion's_part_of_PBE0's_value_kJ_per_mol": 17.4}, "the_broken_bond_in_PBE0-D3(BJ)": {"ligand": "OtBu", "distances_Å": {"Si–O": 1.648}, "bond_order": 0.79, "relaxed_force_constant_N_per_m": 435, "ligand's_intrinsic_charge_e": -0.44, "ligand's_Bader_charge_e": -0.83, "electronic_energy_to_part_the_unrelaxed_fragments_kJ_per_mol": 481, "their_relaxation_afterwards_kJ_per_mol": {"the rest": -1, "the ligand": -5}}, "ceilings_on_the_rate": {"method": "A rough ceiling, as no path was searched: the equilibrium constant, times the rate at which the two products would rejoin if every collision of hard spheres 5 Å across did so, and at most kT/h. A barrier to rejoining, a change of spin or the need to line up makes the real rate lower, perhaps by powers of ten. It's the forward rate alone, in the high-pressure limit, so a small molecule at a reactor's pressure can be far slower, and a surface far faster. The rates aren't checked against measurements, and an error of 10 kJ/mol changes one 8-fold at 300 °C. The methods share their entropies, whose error can be tenfold too, and isn't in the spread.", "200 °C": {"log10_of_the_rate_per_s": {"ωB97M-V": -35.2, "PBE0-D3(BJ)": -31.4, "r²SCAN-D4": -30.9, "ωB97M(2)": -35.1, "CCSD(T)": -35.2}, "spread_across_methods_in_powers_of_ten": 4.3, "in_ωB97M-V": {"set_by": "the products' parting", "ΔH_kJ_per_mol": 496, "log10_of_the_prefactor_of_exp(−ΔH/RT)_per_s": 19.6}}, "300 °C": {"log10_of_the_rate_per_s": {"ωB97M-V": -25.6, "PBE0-D3(BJ)": -22.5, "r²SCAN-D4": -22.1, "ωB97M(2)": -25.6, "CCSD(T)": -25.6}, "spread_across_methods_in_powers_of_ten": 3.6, "in_ωB97M-V": {"set_by": "the products' parting", "ΔH_kJ_per_mol": 495, "log10_of_the_prefactor_of_exp(−ΔH/RT)_per_s": 19.5}}, "400 °C": {"log10_of_the_rate_per_s": {"ωB97M-V": -18.9, "PBE0-D3(BJ)": -16.2, "r²SCAN-D4": -15.9, "ωB97M(2)": -18.8, "CCSD(T)": -18.9}, "spread_across_methods_in_powers_of_ten": 3.0, "in_ωB97M-V": {"set_by": "the products' parting", "ΔH_kJ_per_mol": 494, "log10_of_the_prefactor_of_exp(−ΔH/RT)_per_s": 19.4}}}, "species": [{"species": "SiMe3(OtBu)", "name": "(tert-butoxy)trimethylsilane", "formula": "C7H18OSi", "spin": "singlet", "starts_relaxed": {"by the learned potential": 32, "by DFT, until clearly higher": 2}, "in_PBE0-D3(BJ)": {"bonds_to_the_centre": [{"ligand": "Me", "count": 2, "distances_Å": {"Si–C": 1.863}, "bond_order": 0.88, "relaxed_force_constant_N_per_m": 295, "ligand's_intrinsic_charge_e": -0.3}, {"ligand": "Me", "count": 1, "distances_Å": {"Si–C": 1.873}, "bond_order": 0.85, "relaxed_force_constant_N_per_m": 281, "ligand's_intrinsic_charge_e": -0.32}, {"ligand": "OtBu", "count": 1, "distances_Å": {"Si–O": 1.648}, "bond_order": 0.79, "relaxed_force_constant_N_per_m": 435, "ligand's_intrinsic_charge_e": -0.44}], "angles_degrees": {"C–Si–C": [109, 110], "C–Si–O": [104, 112, 113]}, "centre's_charge_e": {"intrinsic": 1.38, "Bader": 2.97}, "dipole_moment_D": 0.93, "highest_filled_level_eV": -7.5, "orbital_gap_eV": 7.25, "zero_point_energy_kJ_per_mol": 623.0, "entropy_at_298_K_J_per_mol_K": 473, "strongest_harmonic_infrared_bands_[cm⁻¹,km/mol]": [[857, 193], [879, 128], [1079, 281], [1234, 163], [3136, 132]], "atoms_Å": "Si 0.000 0.000 0.000; C 0.991 1.375 0.775; H 1.062 1.237 1.856; H 2.005 1.398 0.372; H 0.528 2.347 0.588; C -0.092 0.249 -1.854; H -0.678 -0.528 -2.350; H 0.903 0.262 -2.303; H -0.569 1.208 -2.074; C -1.735 0.007 0.702; H -1.720 -0.209 1.773; H -2.382 -0.727 0.218; H -2.191 0.991 0.567; C 1.388 -3.543 1.097; C 0.757 -2.721 -0.016; C 1.562 -2.871 -1.299; C -0.683 -3.163 -0.236; O 0.818 -1.369 0.415; H 0.822 -3.421 2.022; H 1.409 -4.602 0.836; H 2.410 -3.206 1.275; H 2.582 -2.515 -1.143; H 1.116 -2.292 -2.109; H 1.603 -3.917 -1.610; H -1.154 -2.587 -1.036; H -0.718 -4.216 -0.520; H -1.268 -3.033 0.676"}}, {"species": "SiMe3", "name": "trimethylsilicon", "formula": "C3H9Si", "spin": "doublet", "⟨S²⟩_in_ωB97M-V": 0.751, "starts_relaxed": {"by the learned potential": 16, "by DFT, until clearly higher": 1}, "in_PBE0-D3(BJ)": {"bonds_to_the_centre": [{"ligand": "Me", "count": 3, "distances_Å": {"Si–C": 1.879}, "bond_order": 0.93, "relaxed_force_constant_N_per_m": 273, "ligand's_intrinsic_charge_e": -0.28}], "angles_degrees": {"C–Si–C": [110]}, "centre's_charge_e": {"intrinsic": 0.85, "Bader": 2.1}, "centre's_intrinsic_spin_population": 0.89, "dipole_moment_D": 0.73, "highest_filled_level_eV": -5.2, "orbital_gap_eV": 3.71, "zero_point_energy_kJ_per_mol": 287.4, "entropy_at_298_K_J_per_mol_K": 337, "strongest_harmonic_infrared_bands_[cm⁻¹,km/mol]": [[725, 30], [860, 192], [1261, 46], [3029, 30], [3112, 22]], "atoms_Å": "Si 0.000 0.000 0.000; C 0.054 0.152 1.872; H -0.564 -0.611 2.349; H 1.072 0.048 2.250; H -0.323 1.133 2.182; C 1.090 1.308 -0.794; H 0.731 2.309 -0.529; H 1.080 1.225 -1.882; H 2.124 1.222 -0.457; C -1.767 0.159 -0.618; H -2.412 -0.603 -0.177; H -2.173 1.140 -0.350; H -1.819 0.059 -1.704"}}, {"species": "OtBu", "name": "tert-butoxyl radical", "formula": "C4H9O", "smiles": "CC(C)(C)[O]", "spin": "doublet", "⟨S²⟩_in_ωB97M-V": 0.754}], "run_times": ["search over shapes, conformers and spins, with the learned potential OrbMol-v2, 3 runs (13 to 27 atoms): 17 to 90 s each on 4 vCPUs (AMD EPYC, Intel Xeon).", "PBE0-D3(BJ) relaxations and vibrations, in the DFT code (27 atoms): 189 s on 8 vCPUs (AMD EPYC).", "single points in four functionals, with PBE0's charges and bond orders, in the DFT code (27 atoms): 169 s on 8 vCPUs (AMD EPYC).", "PBE0-D3(BJ) relaxations and vibrations, in the DFT code, 2 runs (13 to 14 atoms): 30 to 50 s each on 4 vCPUs (AMD EPYC).", "single points in four functionals, with PBE0's charges and bond orders, in the DFT code, 2 runs (13 to 14 atoms): 47 to 85 s each on 4 vCPUs (AMD EPYC).", "CCSD(T) in a triple-zeta basis, and MP2 in a quadruple-zeta one, in the DFT code (27 atoms): 798 s on 32 vCPUs (Intel Xeon).", "CCSD(T) in a triple-zeta basis, and MP2 in a quadruple-zeta one, in the DFT code, 2 runs (13 to 14 atoms): 43 to 158 s each on 16 vCPUs (AMD EPYC).", "PBE0-D3(BJ) single points of the two unrelaxed fragments, in the DFT code (14 atoms): 12 s on 8 vCPUs (AMD EPYC)."]}